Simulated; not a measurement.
{"formula": "Y2GeRuO8", "space_group": "C2", "property": "refractive index and optical absorption", "method": {"name": "r²SCAN by independent particles, moved to HSE06's gap, without excitons, local fields, phonons or spin–orbit coupling", "program": "dft", "known_error": "We have no test on magnets, and in our tests on 54 other crystals with direct gaps over 1.2 eV, it missed the refractive index measured below the gap by 3% on average."}, "notes": ["The onsets share the error of HSE06's gap. In our one test on a magnet of a 4d or 5d metal HSE06's gap was about 2 eV wider than the measured one, and in 44 magnetic insulators of 3d metals it missed by 0.7 eV on average.", "The remaining notes are on the crystal's structure and ground state.", "r²SCAN can choose the wrong magnetic order, or give one to a crystal that really has none."], "caution": "Some of these results are doubtful; see the notes after them.", "values": {"refractive_index_at_long_wavelengths": 2.29, "electronic_permittivity": 5.27, "refractive_index_at_589_nm": 2.63, "refractive_index_at_589_nm_by_polarisation": {"along b": 2.37, "perpendicular to the ab plane": 2.66, "along a": 2.84}, "birefringence_at_long_wavelengths": 0.178, "birefringence_at_589_nm": 0.477, "abbe_number": null, "onset_of_direct_absorption_at_1_per_μm_eV": 1.99, "onset_above_band_gap_eV": 0.06, "onset_of_direct_absorption_at_10_per_μm_eV": 2.23, "direct_absorption_at_589_nm_per_μm": 2.4, "efficiency_of_an_ideal_solar_cell_0.5_μm_thick_by_direct_absorption_percent": 19.8}, "structure": {"cell": {"a": 6.92, "b": 11.075, "c": 4.92, "beta": 131.24}, "sites": [["Y", "2a", 0, 0, 0], ["Y", "2b", 0, 0.2653, 0.5], ["Ge", "2a", 0, 0.5118, 0], ["Ru", "2b", 0, 0.724, 0.5], ["O", "4c", 0.1434, 0.8337, 0.4064], ["O", "4c", 0.1571, 0.4247, 0.9], ["O", "4c", 0.2183, 0.5976, 0.4112], ["O", "4c", 0.2259, 0.1712, 0.0533]], "relaxed_in": "r²SCAN", "starting_structure": "a guess, made by putting other elements into another crystal's structure, and relaxing or resizing it with learned potentials"}, "ground_state": {"method": "r²SCAN", "program": "dft", "energy_above_hull_meV_per_atom": 18, "magnetic_order": "antiferromagnetic"}, "notes_on_the_results": {"notes": ["Every transition is moved up by 1.31 eV, which makes the least direct gap 1.97 eV, as in HSE06. The band gap in HSE06 is 1.94 eV, and without phonons nothing is absorbed between the two.", "The transition across r²SCAN's least direct gap is weak: its Kane energy 2|p|²/m is 0.03 eV, as a mean over polarisations. No transition at that point up to 3.0 eV higher has a mean Kane energy of 1 eV.", "Some polarisation reaches 1 per μm at 1.97 eV, and at 2.20 eV all of them do, a spread of 0.23 eV. The first polarisation lies at 16° from c and the last along b, 90° apart.", "Up to 9 eV, the mean ε₂, smoothed, has peaks of 1.8 at 2.3 eV, 1.8 at 2.7 eV, 3.8 at 4.2 eV and 4.4 at 6.4 eV.", "Light of 589 nm lies above the direct gap, so the index there is the real part of a complex one, which we haven't tested and which can change fast with the wavelength. The mean index rises by 0.0235 from 656 to 486 nm, for an Abbe number of 69.4, which doesn't count, since the crystal absorbs at or near those wavelengths.", "Sunlight (AM1.5G) offers 16.0 mA/cm² above the band gap of 1.94 eV, of which a film 500 nm thick on a mirror, with no reflection at its front, absorbs 13.2. With only the radiative loss of a perfect absorber with that gap, a film's efficiency would be 19.8%. That is as uncertain as the absorption near the edge.", "The shift exceeds the gap that it corrects, so the strength of the absorption near the edge is uncertain. Where that absorption is strong, the index is uncertain too, even at long wavelengths. In a magnet one shift for all transitions is crude, and those within an ion's own shell, which colour many such crystals, are missing.", "The remaining notes are on the crystal's structure and ground state.", "Without a U, the gap in r²SCAN of a compound with moments on an open d shell can be several times too narrow.", "The ground state leaves out spin–orbit coupling, which is strong on Ru, and can change or remove the moments, and with them the order and any gap."]}, "run_times": {"this_property": ["HSE06 single point with band energies (24 atoms, 24 k-points, bands at 2 k-points, spin-polarised): 87 s on 16 vCPUs (AMD EPYC).", "r²SCAN single point with independent-particle optics, 2 runs (24 atoms, 360 k-points, spin-polarised): 98 s (1 k-point for the optics, 60 empty bands) and 22 min (95 empty bands) on 16 vCPUs (AMD EPYC).", "Together these used 6.8 vCPU-hours."]}}